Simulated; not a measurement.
{"formula": "CsPu2Cl7", "space_group": "Cmmm", "property": "effective masses", "method": {"name": "r²SCAN+rVV10 without spin–orbit coupling or phonons, as the bare bands' conductivity masses, averaged over each edge's carriers at 300 K", "program": "The DFT code and BoltzTraP2 26.3.1"}, "notes": ["A carrier's mass is the harmonic mean over directions.", "The distance to the next band is the least at one k-point, among the states within 0.1 eV of the edge.", "The moments are held in their order, which a real crystal may have lost at 300 K. Another order, even of nearly the same energy, can halve or double a heavy mass.", "Values are capped at 50 mₑ. A heavier mass is only rough, and the interpolation's noise can make it far too light.", "In reality an actinide's 5f bands are much changed by spin–orbit coupling and by correlation, which are left out, so the figures for any edge that is made of them are only a rough guide.", "The remaining notes are on the crystal's structure and ground state.", "A partly filled 5f shell has several states in r²SCAN, and a calculation can end in one that is up to 0.1 eV per atom above the lowest, with another gap and another ranking of the magnetic orders.", "r²SCAN puts the filled 5f levels of plutonium too high and the empty ones too low, so the real gap may be much wider than r²SCAN's, as it was by 1.5 to 2 eV in our tests of three dioxides.", "With spin–orbit coupling a gap in r²SCAN+rVV10 is usually too narrow, so it needn't be nearer the real one than the gap without.", "r²SCAN+rVV10 can choose the wrong magnetic order, or give one to a crystal that really has none."], "caution": "Some of these results are doubtful; see the notes after them.", "structure": {"cell": {"a": 8.64, "b": 13.964, "c": 5.41}, "sites": [["Cs", "2a", 0, 0, 0], ["Pu", "4j", 0, 0.3039, 0.5], ["Cl", "2c", 0.5, 0, 0.5], ["Cl", "4i", 0, 0.2907, 0], ["Cl", "8q", 0.1874, 0.1389, 0.5]], "relaxed_in": "r²SCAN+rVV10", "starting_structure": "a calculated one from the Open Quantum Materials Database"}, "values": {"electron_mass_mₑ": 7.3, "electron_masses_by_direction_mₑ": {"along b": 3.4, "along a": 8.6, "along c": "over 50"}, "electron_density_of_states_mass_mₑ": 7.6, "effective_density_of_conduction_states_at_300_K_per_cm3": 5.3e+20, "distance_to_the_next_conduction_band_of_its_spin_eV": 0.03, "hole_mass_mₑ": "over 50", "hole_masses_by_direction_mₑ": {"along b": 44, "along a": "over 50", "along c": "over 50"}, "hole_density_of_states_mass_mₑ": 23, "effective_density_of_valence_states_at_300_K_per_cm3": 2.9e+21, "distance_to_the_next_valence_band_of_its_spin_eV": 0.0}, "ground_state": {"method": "r²SCAN+rVV10", "program": "dft", "energy_above_hull_meV_per_atom": 31, "magnetic_order": "antiferromagnetic"}, "notes_on_the_results": {"notes": ["Electrons: 3.40 mₑ along b, 8.61 along a and 340 along c, with a harmonic mean of 7.26. Their density-of-states mass, with all bands and valleys, is 7.62 mₑ. At the edge's own wavevector, the next band of its spin lies 0.14 eV higher. Among the states within 0.1 eV of the edge, that vertical distance falls to about 0.03 eV.", "Holes: 43.9 mₑ along b, 61 along a and over 100000 along c, with a harmonic mean of 77. Their density-of-states mass, with all bands and valleys, is 23.5 mₑ. At the edge's own wavevector, the next band of its spin lies 0.01 eV lower. Among the states within 0.1 eV of the edge, that vertical distance falls to zero.", "The gap of these bands, 0.96 eV, is well under HSE06's, 3.45, so their edges may be other states than the real ones, or have other shapes.", "The magnetic cell is twice as large as the crystal's primitive cell. That folds the bands, so the next band can be the same one, brought from another wavevector.", "The remaining notes are on the crystal's structure and ground state.", "The ground state's moments on plutonium are the spins alone, without the orbital moments that spin–orbit coupling brings. The real moments on plutonium, and their order, may be quite different, or they may vanish."], "on_the_method": {"known_error": "We have no test on magnets or on bands as narrow as its electrons' and holes', whose masses depend strongly on the functional, and whose real carriers often hop as small polarons."}}, "run_times": {"this_property": ["r²SCAN+rVV10 single point with band energies, 5 runs (20 atoms, 60 k-points, spin-polarised): from 64 s (bands at 2 k-points) to 7.6 min (bands at 320 k-points) on 16 vCPUs, summing to 17 min.", "BoltzTraP2, band interpolation and Boltzmann transport (20 atoms, 20 bands, 136 irreducible k-points): 7 s on 4 vCPUs (AMD EPYC).", "Together these used 4.4 vCPU-hours."]}}